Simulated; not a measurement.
{"formula": "MnTiO3", "space_group": "R-3", "property": "the optical frequencies, with the atoms that move in each", "method": {"name": "lattice dynamics at Γ, starting from the crystal as relaxed in BEEF-vdW", "program": "VASP 6.6.1", "run_in": "BEEF-vdW", "as_run": ["VASP calculated the vibrations at Γ from displacements in BEEF-vdW, for the relaxed crystal, in its magnetic order."], "in_general": "The harmonic frequencies at the zone centre of the primitive cell are calculated in the ground state's own method and magnetic order, for a metal or an insulator. They leave out the longitudinal shift, anharmonicity and the rest of the zone, so they can't show that a crystal is stable. Against 15 or more crystals' measurements, r²SCAN's and HSE06's highest frequency was typically 2 or 3% off, more if soft. Our DFT code gives the force constants, or VASP the forces on displaced atoms, from which our own scripts take them. The scripts impose the crystal's symmetry and the acoustic sum rule, and find the modes."}, "notes": ["VASP calculated the vibrations at Γ from displacements in BEEF-vdW, for the relaxed crystal, in its magnetic order."], "structure": {"cell": {"a": 5.171, "c": 14.454}, "sites": [["Mn", "6c", 0, 0, 0.1415], ["Ti", "6c", 0, 0, 0.3541], ["O", "18f", 0.0132, 0.3729, 0.9225]], "relaxed_in": "BEEF-vdW", "starting_structure": "a measured one from the Crystallography Open Database"}, "values": {"lowest_optical_vibration_at_Γ_in_cm⁻¹": 145, "highest_vibration_at_Γ_without_the_longitudinal_shift_in_cm⁻¹": 632}, "notes_on_the_results": {"notes": ["Optical vibrations at Γ in cm⁻¹, each with the element that has the largest share of its kinetic energy: 145 (91% Mn), 176 (×2, 90% Mn), 188 (×2, 57% Mn), 196 (55% Mn), 224 (89% Ti), 246 (×2, 90% O), 254 (×2, 69% O), 296 (×2, 51% O), 343 (99% O), 346 (77% O), 378 (×2, 91% O), 436 (55% O), 436 (100% O), 438 (×2, 67% O), 475 (×2, 86% O), 555 (×2, 85% O), 620 (98% O), 632 (94% O). In a polar crystal these are the transverse frequencies.", "Each element's frequency in cm⁻¹, if one of its atoms moved in every primitive cell, all in step, with the other atoms held, as a root mean square over sites and directions: Mn 176, Ti 318 and O 409. The root mean square of all the frequencies at Γ, with the three acoustic ones as zero, is 356 cm⁻¹."]}, "run_times": {"this_calculation": ["VASP, BEEF-vdW forces in one displaced cell for Γ phonons, 10 runs (10 atoms, 162 k-points, spin-polarised): 4.5 to 8.4 min each on 16 vCPUs, summing to 67 min."]}}